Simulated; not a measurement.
{"formula": "KTi3Bi5", "space_group": "P6/mmm", "property": "Bader charges", "method": {"name": "r²SCAN+rVV10, with Bader's analysis of the density", "program": "our DFT code", "known_error": "In our tests on over 100 crystals, our DFT code's and VASP's mean charges of an element differed by 0.01 e in the median, and by about 0.3 e at most, in perchlorates, where our DFT code's match a calculation with all the electrons."}, "notes": ["Sites are numbered by element in the order of the structure's list, and are given only where an element's atoms differ by 0.05 e or more.", "A Bader charge is not an oxidation state: in a salt it's usually smaller, and in an alloy it also counts how the atoms share the space.", "Our own script averages the atoms' charges, and gives any maximum of the density on a bond between two like atoms of a non-metal or metalloid to those atoms.", "Electrons between the atoms, as in an electride, count as an atom's unless the density has a maximum there.", "The values leave out spin–orbit coupling."], "values": {"mean_charges_e": {"K": 0.81, "Ti": 0.92, "Bi": -0.71}, "charges_of_unlike_sites_e": {"Bi1": -1.0, "Bi2": -0.64}, "mean_basin_volumes_Å3": {"K": 24.3, "Ti": 12.8, "Bi": 39.8}}, "structure": {"cell": {"a": 5.753, "c": 9.129}, "sites": [["K", "1a", 0, 0, 0], ["Ti", "3g", 0.5, 0, 0.5], ["Bi", "1b", 0, 0, 0.5], ["Bi", "4h", "1/3", "2/3", 0.2318]], "relaxed_in": "r²SCAN+rVV10", "starting_structure": "a calculated one from the Open Quantum Materials Database"}, "ground_state": {"method": "r²SCAN+rVV10", "program": "our DFT code", "energy_above_hull_meV_per_atom": 0, "magnetic_order": "none"}, "run_times": {"this_property": ["Our DFT code, r²SCAN+rVV10 single point with Bader charges (9 atoms, 486 k-points): 17 s on 4 vCPUs (AMD EPYC)."]}}